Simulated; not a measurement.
{"formula": "Sc8Cu2Zn", "space_group": "C2/m", "property": "a calculation that gave no result", "of": {"calculation": "magnetocrystalline anisotropy", "settings": {"functional": "r2SCAN", "self-consistent": false}}, "method": {"name": "magnetocrystalline anisotropy, for the crystal as relaxed in r²SCAN", "program": "dft"}, "caution": "The crystal's structure or ground state is in some doubt; see the notes after the results.", "structure": {"cell": {"a": 17.587, "b": 3.276, "c": 8.216, "beta": 103.23}, "sites": [["Sc", "4i", 0.1186, 0, 0.4781], ["Sc", "4i", 0.1952, 0, 0.8528], ["Sc", "4i", 0.3704, 0, 0.8554], ["Sc", "4i", 0.4663, 0, 0.2613], ["Cu", "4i", 0.2544, 0, 0.3763], ["Zn", "2a", 0, 0, 0]], "relaxed_in": "r²SCAN", "starting_structure": "a calculated one from the Alexandria database"}, "ground_state": {"method": "r²SCAN", "program": "dft", "energy_above_hull_meV_per_atom": 89, "magnetic_order": "ferromagnetic", "kind_of_order_is_decided_in_this_method": false}, "notes_on_the_results": {"notes": ["The anisotropy is not settled, since the spins' response to spin–orbit coupling could not be solved.", "The remaining notes are on the crystal's structure and ground state.", "The magnetic order is undecided, since the lowest states are too close to rank with confidence. DFT often gives a metal weak moments that the real one lacks, so this one's may not be real."]}, "run_times": {"this_calculation": ["r²SCAN single point with force-theorem magnetic anisotropy, stopped by an error (11 atoms, 225 k-points, spin-polarised): 61 s on 16 vCPUs (AMD EPYC)."]}}